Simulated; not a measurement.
{"formula": "NiIr2", "space_group": "Pnma", "property": "magnetic ground state among collinear orders", "method": {"name": "r²SCAN", "program": "dft", "known_error": "On metals of V to Ni other than oxides and halides in our tests, it told rightly whether a magnet has a net moment or is an antiferromagnet in 82 of 96, made strong magnets' net moments 14% too large on average, and gave moments to 13 of 22 that have no magnetic order. Its competing phases and elements may have used any of our builds. Put on one zero, their energies agreed within 0.13 meV per atom in nine of ten, but about one magnetic run in fifty ended in another state."}, "notes": ["The moments are spins alone, and a site's is that within a sphere whose radius is about 0.4 of its atom's shortest bond.", "A label such as Ir1 counts that element's sites, in the structure's order.", "The values with spin–orbit coupling rest on a further run, with no atom moved and the spins started along c. All the others leave it out.", "Moments that are too large can reverse the polarisation's sign, as they do in iron.", "In our tests r²SCAN made most magnetic metals' net moments too large, a few by over half. A weak moment can be several times too large, and even a large one may not be real."], "caution": "Some of these results are doubtful; see the notes after them.", "values": {"magnetic_order": "ferromagnetic", "kind_of_order_is_decided_in_this_method": false, "net_moment_μB_per_formula_unit": 1.14, "magnetisation_T": 0.33, "site_moments_μB": {"Ni": 0.63, "Ir1": 0.31, "Ir2": 0.24}, "spin_polarisation_at_fermi_level_percent": -2, "with_spin_orbit": {"sizes_of_spin_moments_μB": {"Ni": 0.56, "Ir": 0.23}, "net_spin_moment_μB_per_formula_unit": 0.98}, "without_it_on_the_same_k_points": {"sizes_of_spin_moments_μB": {"Ni": 0.64, "Ir": 0.28}, "net_spin_moment_μB_per_formula_unit": 1.16}, "list_of_orders": [{"order": "parallel spins", "energy_meV_per_magnetic_atom": 0}, {"order": "spins opposed in half of the Ni–Ni pairs at 2.67 Å, half of the Ir1–Ni pairs at 2.67 Å and 3/4 of the Ni–Ni pairs at 5.95 Å (0.3 μB on only 3/4 of the Ir)", "energy_meV_per_magnetic_atom": 0.6}, {"order": "spins opposed in all of the Ni–Ni pairs at 2.67 Å, all of the Ir1–Ni pairs at 2.67 Å and half of the Ni–Ni pairs at 5.95 Å (0.3 μB on Ni and 0.2 μB on only half of the Ir)", "energy_meV_per_magnetic_atom": 22}]}, "structure": {"cell": {"a": 5.308, "b": 3.751, "c": 7.936}, "sites": [["Ni", "4c", 0.1247, 0.25, 0.0857], ["Ir", "4c", 0.1217, 0.25, 0.7491], ["Ir", "4c", 0.1336, 0.25, 0.4194]], "relaxed_in": "r²SCAN", "starting_structure": "a calculated one from the Alexandria database"}, "ground_state": {"method": "r²SCAN", "program": "dft", "energy_above_hull_meV_per_atom": 71}, "notes_on_the_results": {"notes": ["By their coarse meshes of k-points, the list's energies can be several meV off.", "The polarisation is averaged over about 0.1 eV, and is negative since it favours the minority spin.", "Another structure of this formula, one from Alexandria in space group Immm, lies 63 meV per atom below the crystal.", "The magnetic order is undecided, since the lowest states are too close to rank with confidence. One of them has opposed spins and no net moment, and the values are for another.", "No state is clearly lower than this one, of those found from 34 collinear starts. The list's distances and energies, per Ni, are from rougher runs with fewer k-points, on the structure relaxed from parallel spins. With the two compared states relaxed and with the full k-points, the best other state lies 0.5 meV per Ni lower. That is so slight that parallel spins are shown by convention. The list leaves out further states, from +23 up."]}}